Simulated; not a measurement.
{"formula": "Cs3Zr2P5S18", "space_group": "Cc", "property": "relaxed structure and formation energy", "method": {"name": "r²SCAN+rVV10", "program": "dft"}, "notes": ["The hull is built from a list of measured and predicted phases of these elements, in the same method. Most of those were relaxed by a learned potential and then loosely by DFT, which in a few left the potential's cell as it was.", "In our tests the cohesive energies of 22 transition metals missed by 0.4 eV per atom on average, and a compound carries its elements' errors in proportion.", "A label such as Cs1 counts that element's sites, in the structure's order.", "Our list of phases has no other structure of this formula, so none was compared.", "The gap in r²SCAN+rVV10 is typically 20 to 30% too narrow, by our tests."], "structure": {"cell": {"a": 9.337, "b": 9.934, "c": 34.021, "beta": 94.42}, "sites": [["Cs", "4a", 0, 0.0974, 0], ["Cs", "4a", 0.0093, 0.3961, 0.205], ["Cs", "4a", 0.4231, 0.1349, 0.891], ["Zr", "4a", 0.0641, 0.0829, 0.7909], ["Zr", "4a", 0.4548, 0.2948, 0.0997], ["P", "4a", 0.0303, 0.2432, 0.8752], ["P", "4a", 0.0373, 0.1453, 0.6948], ["P", "4a", 0.0937, 0.2769, 0.5152], ["P", "4a", 0.1607, 0.4667, 0.0806], ["P", "4a", 0.2401, 0.1945, 0.3104], ["S", "4a", 0.0232, 0.1841, 0.3052], ["S", "4a", 0.0355, 0.0413, 0.8666], ["S", "4a", 0.1058, 0.3193, 0.9259], ["S", "4a", 0.1192, 0.3146, 0.8266], ["S", "4a", 0.1317, 0.4918, 0.5191], ["S", "4a", 0.1495, 0.2533, 0.7383], ["S", "4a", 0.158, 0.1092, 0.6485], ["S", "4a", 0.1636, 0.2648, 0.0869], ["S", "4a", 0.1631, 0.2252, 0.4641], ["S", "4a", 0.1917, 0.1822, 0.5629], ["S", "4a", 0.2946, 0.3592, 0.2798], ["S", "4a", 0.3025, 0.2075, 0.3715], ["S", "4a", 0.3202, 0.0172, 0.291], ["S", "4a", 0.3576, 0.4617, 0.6004], ["S", "4a", 0.3622, 0.2535, 0.1708], ["S", "4a", 0.3828, 0.2475, 0.0242], ["S", "4a", 0.4858, 0.4722, 0.7227], ["S", "4a", 0.4959, 0.0384, 0.11]], "relaxed_in": "r²SCAN+rVV10", "before_relaxation": {"source": "a measured one from the Crystallography Open Database", "space_group": "Cc", "cell": {"a": 9.288, "b": 9.956, "c": 34.061, "beta": 94.26}, "sites": [["Cs", "4a", 0, 0.0961, 0], ["Cs", "4a", 0.0069, 0.3914, 0.2048], ["Cs", "4a", 0.4191, 0.1407, 0.8913], ["Zr", "4a", 0.055, 0.0867, 0.7912], ["Zr", "4a", 0.4488, 0.2915, 0.1002], ["P", "4a", 0.0221, 0.2467, 0.8753], ["P", "4a", 0.0303, 0.1492, 0.6953], ["P", "4a", 0.0899, 0.2796, 0.5158], ["P", "4a", 0.1552, 0.4657, 0.081], ["P", "4a", 0.235, 0.1889, 0.3106], ["S", "4a", 0.0162, 0.1791, 0.3053], ["S", "4a", 0.0267, 0.0452, 0.8668], ["S", "4a", 0.0979, 0.3215, 0.9262], ["S", "4a", 0.1126, 0.3167, 0.8267], ["S", "4a", 0.1282, 0.4937, 0.5196], ["S", "4a", 0.1422, 0.2561, 0.7389], ["S", "4a", 0.1515, 0.1123, 0.649], ["S", "4a", 0.1578, 0.2635, 0.0874], ["S", "4a", 0.1604, 0.228, 0.465], ["S", "4a", 0.1867, 0.1858, 0.5639], ["S", "4a", 0.287, 0.3537, 0.2802], ["S", "4a", 0.2954, 0.2013, 0.3717], ["S", "4a", 0.314, 0.0116, 0.2914], ["S", "4a", 0.3534, 0.4648, 0.6009], ["S", "4a", 0.3557, 0.2488, 0.171], ["S", "4a", 0.378, 0.2457, 0.0248], ["S", "4a", 0.4759, 0.4767, 0.7233], ["S", "4a", 0.4889, 0.036, 0.1102]]}}, "values": {"formation_energy_eV_per_atom": -0.948, "energy_above_hull_meV_per_atom": 0, "cohesive_energy_eV_per_atom": 4.07, "band_gap_eV": 2.22, "gap_is_direct": false, "least_direct_gap_eV": 2.24, "density_g_per_cm3": 2.77, "volume_Å3_per_atom": 28.09, "magnetic_order": "none", "dimensions_of_bonding": 3, "is_polar": true, "nearest_neighbours_Å": {"P–S": 1.96, "Zr–S": 2.58, "Cs–S": 3.5}, "neighbours": {"Cs1 and Cs3": "11 S at 3.50 to 4.35 Å [more S from 4.61 Å]", "Cs2": "10 S at 3.52 to 4.00 Å [2 more S at 4.56 to 4.63 Å]", "Zr1 and Zr2": "7 S at 2.58 to 2.74 Å [distorted ZrS₇ pentagonal bipyramid]", "P1, P2, P3, P4 and P5": "4 S at 1.96 to 2.18 Å", "S1, S6, S13, S15 and S16": "1 P at 2.02 to 2.05 Å, 1 Zr at 2.59 to 2.73 Å (P–S–Zr 85 to 90°) and 2 Cs at 3.61 to 4.00 Å", "S2": "1 P at 2.03 Å, 1 Zr at 2.64 Å (P–S–Zr 89°) and 2 Cs at 3.77 and 4.27 Å", "S3 and S9": "1 P at 1.96 to 1.97 Å and 3 Cs at 3.50 to 3.79 Å", "S4, S7, S8, S10, S11, S14, S17 and S18": "1 P at 2.02 to 2.04 Å, 1 Zr at 2.58 to 2.74 Å (P–S–Zr 85 to 113°) and 1 Cs at 3.52 to 3.88 Å", "S5": "2 P at 2.13 and 2.17 Å (105° apart) and 2 Cs at 3.66 and 4.30 Å", "S12": "2 P at 2.12 and 2.18 Å (105° apart) and 2 Cs at 3.63 and 3.98 Å"}, "shortest_distances_of_other_pairs_Å": {"Cs–P": 3.82}, "lowest_mixture_of_other_formulas": [{"formula": "Cs2P2S6", "space_group": "Immm", "share_of_atoms": 0.357, "formation_energy_eV_per_atom": -0.851, "structure_is_from": "the Materials Project"}, {"formula": "ZrP2S7", "space_group": "Fddd", "share_of_atoms": 0.357, "formation_energy_eV_per_atom": -0.744, "structure_is_from": "the Materials Project"}, {"formula": "CsZrPS5", "space_group": "P-1", "share_of_atoms": 0.286, "formation_energy_eV_per_atom": -1.22, "structure_is_by_analogy": true}], "energy_above_that_mixture_meV_per_atom": -30}, "measured": ["Measured at an unlisted temperature: a = 9.288 Å, b = 9.956 Å, c = 34.061 Å and β = 94.26° (Gutzmann et al., Solid State Sciences 6, 205, 2004; COD 1534848). The relaxed volume is 0.2% larger. In the measured cell, the relaxed fractional coordinates put every atom within 0.07 Å of its measured place.", "Measured: volume 28.04 Å³/atom (diffraction)."], "notes_on_the_results": {"notes": ["DFT reaches this structure both by itself and after a learned potential has taken the relaxation's first steps. No distortion of lower symmetry was looked for, except any that an order of spins or orbitals brings, so the crystal may be unstable against one.", "Through its 7 S, each Zr shares edges with 3 P, and a corner with 1 P. Through their 4 S, P1 and P3 each share an edge with 1 Zr, and a corner with 1 P (P–S–P 105°). Through its 4 S, P2 shares edges with 2 Zr. Through their 4 S, P4 and P5 each share an edge with 1 Zr, and corners with 1 Zr and 1 P (P–S–P 105°). That count leaves out Cs.", "The formation energy is relative to bcc Cs, ω-Zr (lower in r²SCAN+rVV10 than its usual form), black P (measured enthalpies usually start from red P or else from white P, which lies higher) and orthorhombic S₈.", "The relaxed crystal is itself among the listed phases, one from the Materials Project, and the Materials Project or the COD lists a sample in its space group.", "No moments survive from a start with parallel spins.", "The band gap is indirect, from the zone-boundary point k = (0, 1, 0) to the zone-boundary point k = (0.5, 0.5, −0.5). The least direct gap lies at the zone-boundary point k = (0.5, 0.5, −0.5). Here k is in the reciprocal axes of the conventional cell."], "on_the_method": {"known_error": "On compounds with a large volume per atom in our tests, it missed measured formation enthalpies by 0.06 eV per atom and volumes by 1.7% on average. Its competing phases and elements may have used any of our builds. Put on one zero, their energies agreed within 0.13 meV per atom in nine of ten, but about one magnetic run in fifty ended in another state."}}, "run_times": {"relaxation_and_ground_state": ["The learned potential PET-MAD, first guess at the structure, which DFT may not use (56 atoms): 22 s on 4 vCPUs (AMD EPYC).", "r²SCAN+rVV10 single point, 3 runs (56 atoms): from 35 s (32 k-points) to 45 s (15 k-points, spin-polarised) on 16 vCPUs (AMD EPYC), summing to 1.9 min.", "r²SCAN+rVV10 relaxation, 2 runs (56 atoms): 30 s (9 k-points, 7 steps) and 55 s (15 k-points, 8 steps) on 16 vCPUs (AMD EPYC).", "r²SCAN+rVV10 single point with band energies, 2 runs (56 atoms, 15 k-points, bands at 26 k-points): 46 to 58 s each on 16 vCPUs (AMD EPYC).", "Together these used 83 vCPU-minutes."]}}